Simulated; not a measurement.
{"formula": "Y3Mg3CuZn2", "space_group": "P-62m", "property": "relaxed structure and formation energy", "method": {"name": "r²SCAN", "program": "dft", "known_error": "On alloys and other crystals with few anions or none in our tests, it missed measured formation enthalpies by 0.05 eV per atom and volumes by 1.5% on average. Its competing phases and elements may have used one too. Put on one zero, their energies agreed within 0.13 meV per atom in nine of ten, but about one magnetic run in fifty ended in another state."}, "notes": ["A learned potential took the relaxation's first steps, and DFT finished it. No distortion of lower symmetry was looked for, except any that an order of spins or orbitals brings, so the crystal may be unstable against one.", "The hull is built from a list of measured and predicted phases of these elements, in the same method. Most of those were relaxed by a learned potential and then loosely by DFT, which in a few left the potential's cell as it was.", "In our tests the cohesive energies of 22 transition metals missed by 0.4 eV per atom on average, and a compound carries its elements' errors in proportion.", "The states at the Fermi level are averaged over about 0.1 eV.", "Our list of phases has no other structure of this formula, so none was compared."], "values": {"formation_energy_eV_per_atom": -0.285, "energy_above_hull_meV_per_atom": 0, "cohesive_energy_eV_per_atom": 2.99, "band_gap_eV": 0.0, "states_at_fermi_level_per_eV_per_atom": 0.79, "unenhanced_sommerfeld_coefficient_mJ_per_K2_per_mol_of_atoms": 1.85, "density_g_per_cm3": 4.43, "volume_Å3_per_atom": 22.22, "magnetic_order": "none", "dimensions_of_bonding": 3, "is_polar": false, "nearest_neighbours_Å": {"Mg–Cu": 2.74, "Mg–Zn": 2.91, "Y–Cu": 3.06}, "neighbours": {"Y": "1 Cu at 3.06 Å, 4 Zn at 3.06 Å and 6 Mg (2 at 3.34 and 4 at 3.37 Å)", "Mg": "2 Cu at 2.74 Å, 2 Zn at 2.91 Å, 2 Mg at 3.11 Å and 6 Y (2 at 3.34 and 4 at 3.37 Å)", "Cu": "6 Mg at 2.74 Å and 3 Y at 3.06 Å", "Zn": "3 Mg at 2.91 Å and 6 Y at 3.06 Å"}, "shortest_distances_of_other_pairs_Å": {"Y–Y": 3.92}, "lowest_mixture_of_other_formulas": [{"formula": "YMgZn", "space_group": "P-62m", "share_of_atoms": 0.667, "formation_energy_eV_per_atom": -0.317, "structure_is_from": "the Materials Project"}, {"formula": "Y2MgCu2", "space_group": "P4/mbm", "share_of_atoms": 0.212, "formation_energy_eV_per_atom": -0.232, "structure_is_from": "the Materials Project"}, {"formula": "Y5Mg13Cu5", "space_group": "Cmcm", "share_of_atoms": 0.122, "formation_energy_eV_per_atom": -0.157, "structure_is_from": "the Materials Project"}], "energy_above_that_mixture_meV_per_atom": -6}, "structure": {"cell": {"a": 7.48, "c": 4.128}, "sites": [["Y", "3f", 0.4089, 0, 0], ["Mg", "3g", 0.7599, 0, 0.5], ["Cu", "1a", 0, 0, 0], ["Zn", "2d", "1/3", "2/3", 0.5]], "relaxed_in": "r²SCAN", "before_relaxation": {"source": "a calculated one from the Open Quantum Materials Database", "space_group": "P-62m", "cell": {"a": 7.495, "c": 4.099}, "sites": [["Y", "3f", 0.4081, 0, 0], ["Mg", "3g", 0.7586, 0, 0.5], ["Cu", "1a", 0, 0, 0], ["Zn", "2d", "1/3", "2/3", 0.5]]}}, "notes_on_the_results": {"notes": ["The formation energy is relative to hcp Y (ferromagnetic in r²SCAN, unlike the real metal; the moments lower it by about 40 meV per atom), hcp Mg, fcc Cu and hcp Zn.", "The relaxed crystal is itself among the listed phases, one from OQMD.", "No lower state came from starting with parallel or opposed spins."]}, "run_times": {"relaxation_and_ground_state": ["The learned potential PET-MAD, first guess at the structure, which DFT may not use (9 atoms): 14 s on 4 vCPUs (Intel Xeon).", "r²SCAN single point, 10 runs (9 atoms): from 9 s (225 k-points, light settings) to 37 s (225 k-points, spin-polarised, light settings) on 4 vCPUs (AMD EPYC), summing to 3.6 min.", "r²SCAN single point, 4 runs (18 atoms, spin-polarised, light settings): from 20 s (5×5×5 k-mesh) to 45 s (180 k-points) on 16 vCPUs (AMD EPYC), summing to 2.3 min.", "r²SCAN relaxation (9 atoms, 225 k-points, 5 steps): 27 s on 4 vCPUs (AMD EPYC).", "r²SCAN single point with band energies (9 atoms, 270 k-points, bands at 120 k-points): 20 s on 16 vCPUs (AMD EPYC).", "Together these used 60 vCPU-minutes."]}}